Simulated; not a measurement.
{"formula": "Ca2MgAs2", "space_group": "Cmc2_1", "property": "shifts of the vibrations at Γ with pressure", "method": {"name": "harmonic modes at Γ, from force constants by displacements in r²SCAN+rVV10, in cells with 2% less and more volume, with the shape and atoms relaxed", "program": "The DFT code, with our own scripts for the modes and their slopes", "known_error": "In our tests on 14 insulators without moments, half of 62 measured slopes, all under 10 cm⁻¹ per GPa, were met within 0.4, and nine in ten within 1.1."}, "notes": ["A Grüneisen parameter is −d ln ν/d ln V, and a slope is that times the frequency over the bulk modulus, both at zero pressure and 0 K.", "In our tests, two codes' Grüneisen parameters differed by up to 0.15 for lines above 170 cm⁻¹, and mostly by up to 0.4 for those from 90 to 150, and none under 90 was compared. For a line near 90 cm⁻¹ that pressure softens fast, they were −5.9 and −4.4.", "Polar modes are taken at their transverse frequencies.", "The remaining notes are on the crystal's structure and ground state.", "The gap in r²SCAN+rVV10 is typically 20 to 30% too narrow, by our tests."], "values": {"highest_mode_slope_cm-1_per_GPa": 7.7, "highest_mode_gruneisen_parameter": 1.14, "least_gruneisen_parameter_of_modes_from_50_cm-1": 0.2, "modes": [{"frequency_cm-1": 93, "symmetry": "A1", "allowed_in": "Raman and infrared", "gruneisen_parameter": 0.7, "slope_cm-1_per_GPa": 1.3, "kinetic_energy_and_motion": "As 77%, Ca 18%"}, {"frequency_cm-1": 103, "symmetry": "B2", "allowed_in": "Raman and infrared", "gruneisen_parameter": 0.2, "slope_cm-1_per_GPa": 0.4, "kinetic_energy_and_motion": "As 77%, Ca 17%"}, {"frequency_cm-1": 109, "symmetry": "A2", "allowed_in": "Raman", "gruneisen_parameter": 0.9, "slope_cm-1_per_GPa": 2.2, "kinetic_energy_and_motion": "As 62%, Ca 32%"}, {"frequency_cm-1": 116, "symmetry": "A1", "allowed_in": "Raman and infrared", "gruneisen_parameter": 0.2, "slope_cm-1_per_GPa": 0.6, "kinetic_energy_and_motion": "As 50%, Ca 45%"}, {"frequency_cm-1": 117, "symmetry": "B1", "allowed_in": "Raman and infrared", "gruneisen_parameter": 1.6, "slope_cm-1_per_GPa": 4.0, "kinetic_energy_and_motion": "As 58%, Ca 41%"}, {"frequency_cm-1": 125, "symmetry": "A1", "allowed_in": "Raman and infrared", "gruneisen_parameter": 0.3, "slope_cm-1_per_GPa": 0.9, "kinetic_energy_and_motion": "Ca 55%, As 41%"}, {"frequency_cm-1": 128, "symmetry": "A2", "allowed_in": "Raman", "gruneisen_parameter": 1.8, "slope_cm-1_per_GPa": 5.0, "kinetic_energy_and_motion": "As 95%"}, {"frequency_cm-1": 135, "symmetry": "B2", "allowed_in": "Raman and infrared", "gruneisen_parameter": 0.8, "slope_cm-1_per_GPa": 2.2, "kinetic_energy_and_motion": "Ca 71%, As 24%"}, {"frequency_cm-1": 148, "symmetry": "B2", "allowed_in": "Raman and infrared", "gruneisen_parameter": 1.0, "slope_cm-1_per_GPa": 3.2, "kinetic_energy_and_motion": "As 87%"}, {"frequency_cm-1": 155, "symmetry": "A2", "allowed_in": "Raman", "gruneisen_parameter": 2.2, "slope_cm-1_per_GPa": 7.3, "kinetic_energy_and_motion": "Ca 71%, As 23%"}, {"frequency_cm-1": 158, "symmetry": "A1", "allowed_in": "Raman and infrared", "gruneisen_parameter": 1.0, "slope_cm-1_per_GPa": 3.3, "kinetic_energy_and_motion": "As 86%"}, {"frequency_cm-1": 160, "symmetry": "B1", "allowed_in": "Raman and infrared", "gruneisen_parameter": 1.8, "slope_cm-1_per_GPa": 6.2, "kinetic_energy_and_motion": "Ca 55%, As 37%"}, {"frequency_cm-1": 167, "symmetry": "A2", "allowed_in": "Raman", "gruneisen_parameter": 2.0, "slope_cm-1_per_GPa": 7.2, "kinetic_energy_and_motion": "Ca 96%"}, {"frequency_cm-1": 168, "symmetry": "B2", "allowed_in": "Raman and infrared", "gruneisen_parameter": 1.0, "slope_cm-1_per_GPa": 3.6, "kinetic_energy_and_motion": "As 64%, Ca 23%"}, {"frequency_cm-1": 173, "symmetry": "A1", "allowed_in": "Raman and infrared", "gruneisen_parameter": 1.05, "slope_cm-1_per_GPa": 3.9, "kinetic_energy_and_motion": "Ca 75%, As 16%"}, {"frequency_cm-1": 187, "symmetry": "B2", "allowed_in": "Raman and infrared", "gruneisen_parameter": 1.19, "slope_cm-1_per_GPa": 4.8, "kinetic_energy_and_motion": "Ca 54%, As 43%"}, {"frequency_cm-1": 190, "symmetry": "A1", "allowed_in": "Raman and infrared", "gruneisen_parameter": 2.03, "slope_cm-1_per_GPa": 8.3, "kinetic_energy_and_motion": "Ca 82%, As 17%"}, {"frequency_cm-1": 192, "symmetry": "B1", "allowed_in": "Raman and infrared", "gruneisen_parameter": 2.07, "slope_cm-1_per_GPa": 8.6, "kinetic_energy_and_motion": "Ca 69%, As 31%"}, {"frequency_cm-1": 192, "symmetry": "A1", "allowed_in": "Raman and infrared", "gruneisen_parameter": 1.59, "slope_cm-1_per_GPa": 6.6, "kinetic_energy_and_motion": "Ca 67%, As 26%"}, {"frequency_cm-1": 196, "symmetry": "B2", "allowed_in": "Raman and infrared", "gruneisen_parameter": 1.58, "slope_cm-1_per_GPa": 6.7, "kinetic_energy_and_motion": "Ca 39%, Mg 32%, As 28%"}, {"frequency_cm-1": 220, "symmetry": "A1", "allowed_in": "Raman and infrared", "gruneisen_parameter": 1.21, "slope_cm-1_per_GPa": 5.7, "kinetic_energy_and_motion": "Mg 75%, As 19%; stretches Mg–As"}, {"frequency_cm-1": 221, "symmetry": "B2", "allowed_in": "Raman and infrared", "gruneisen_parameter": 1.2, "slope_cm-1_per_GPa": 5.7, "kinetic_energy_and_motion": "Ca 91%"}, {"frequency_cm-1": 279, "symmetry": "B2", "allowed_in": "Raman and infrared", "gruneisen_parameter": 0.97, "slope_cm-1_per_GPa": 5.8, "kinetic_energy_and_motion": "Ca 50%, Mg 46%; stretches Mg–As"}, {"frequency_cm-1": 292, "symmetry": "B2", "allowed_in": "Raman and infrared", "gruneisen_parameter": 0.99, "slope_cm-1_per_GPa": 6.2, "kinetic_energy_and_motion": "Mg 80%; stretches Mg–As"}, {"frequency_cm-1": 306, "symmetry": "A1", "allowed_in": "Raman and infrared", "gruneisen_parameter": 0.89, "slope_cm-1_per_GPa": 5.9, "kinetic_energy_and_motion": "Mg 77%; stretches Mg–As"}, {"frequency_cm-1": 313, "symmetry": "A2", "allowed_in": "Raman", "gruneisen_parameter": 1.11, "slope_cm-1_per_GPa": 7.5, "kinetic_energy_and_motion": "Mg 83%, As 16%; stretches Mg–As"}, {"frequency_cm-1": 313, "symmetry": "B1", "allowed_in": "Raman and infrared", "gruneisen_parameter": 1.14, "slope_cm-1_per_GPa": 7.7, "kinetic_energy_and_motion": "Mg 82%, As 15%; stretches Mg–As"}], "bulk_modulus_GPa": 46, "percent_change_of_axes_for_1_percent_of_volume": {"a": 0.18, "b": 0.25, "c": 0.56}}, "structure": {"cell": {"a": 4.284, "b": 16.198, "c": 7.205}, "sites": [["Ca", "4a", 0, 0.0345, 0], ["Ca", "4a", 0, 0.2013, 0.3364], ["Mg", "4a", 0, 0.4022, 0.157], ["As", "4a", 0, 0.1767, 0.7513], ["As", "4a", 0, 0.4383, 0.7918]], "relaxed_in": "r²SCAN+rVV10", "starting_structure": "a calculated one, made by putting other elements into a structure from the Materials Project or the Crystallography Open Database and relaxing it with the learned potential PET-OMat"}, "ground_state": {"method": "r²SCAN+rVV10", "program": "dft", "energy_above_hull_meV_per_atom": 0, "magnetic_order": "none"}, "notes_on_the_results": {"notes": ["A separate calculation of its harmonic spectrum, by frozen waves, found no imaginary mode at its own wavevectors."]}, "run_times": {"this_property": ["r²SCAN+rVV10 relaxation in a fixed cell, 8 runs (10 atoms, 162 k-points): from 11 s (1 step) to 23 s (4 steps) on 16 vCPUs (AMD EPYC), summing to 2.4 min.", "r²SCAN+rVV10 finite-difference Γ-point phonons with their ground state, 3 runs (10 atoms, 60 k-points): 72 s to 2.0 min each on 16 vCPUs (Intel Xeon), summing to 4.9 min.", "Together these used 2.0 vCPU-hours."]}}